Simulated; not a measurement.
{"what": "The passage of one Cl₂ molecule from the gas through monolayer h-BN with a six-atom hole (one ring) whose 6 rim atoms each carry one H.", "series": ["Gases through monolayer h-BN with a six-atom hole (one ring) whose 6 rim atoms each carry one H (the gas changes)", "Cl₂ through openings in monolayer h-BN (the opening changes)", "Cl₂ through sheets with a six-atom hole (one ring) whose 6 rim atoms each carry one H (the sheet changes)"], "method": "Plane-wave PAW DFT in VASP 6.6.1, with Gaussian smearing of 0.01 eV, and a correction of the energy for the cell's dipole. Structures, and every value that names no other method, are from r²SCAN+rVV10 on Γ alone, at its own lattice constant. Structures, paths and vibrations are on quicker settings (450 eV, coarser grids and softer datasets), and the values under energies are single points at 500 eV. At each minimum and top the next lower total moment was tried too. So was the next higher, if the free guest and the empty sheet have that much, if moments were opposed, or if the gap for turning a spin was under 1.2 eV. Where a low-lying state had two or more unpaired electrons on separate atoms, one start with those opposed was tried as well. The values of HSE06+D3(BJ), rev-vdW-DF2, RPBE+D3(0) are single points at those structures, from r²SCAN+rVV10's lowest spin state and any of another total within 0.4 eV, and not their own minima or saddles. D3 is added by the library dftd3, with no three-body term. The periodic cell is neutral, with one guest, and the sheet free-standing, with no substrate or field. Spin is collinear, with no spin–orbit coupling. Energies are static, with no zero-point or thermal terms, except where they say so.", "search": "The learned potential PET-MAD-S 1.6 proposed the structures. It relaxed the gas from 36 random places and turns within the sheet, each at a fixed height and within 3.1 Å of the defect's middle, and from ten above it. From 0 of the lowest of those in which the gas and the sheet stayed whole, it pulled the gas out to both sides, which gave no whole way through. For its well, r²SCAN+rVV10 also relaxed the gas from just over that middle, in two turns. Minima were relaxed in r²SCAN+rVV10 with every atom free and the cell fixed. No way was tried on which the gas comes out in pieces or changes atoms with the sheet, and reactions weren't searched for, so a lower route or minimum may exist.", "lab_check": "This kind missed four of its five marks against measurements, in r²SCAN+rVV10, one of them only for want of two rates. The barriers out of bilayer silica's cage for Ar, Kr and Xe are 1% under, 11% over and 22% over those that we infer from release temperatures on Ru (Zhong et al., Adv. Funct. Mater. 29, 1806583), so their rise from Ar to Xe is 57% too steep. Ten wells on graphene are 19% deeper in all than values scaled from graphite's, and neon's twice as deep. Three wells' heights are within 4%. Of twelve measured limits on rates through perfect sheets, ten are met, and for two we have no rate. We found no measured barrier for a known vacancy, boundary or hole, so those are unchecked.", "known_errors": "The search can miss a lower path or minimum. Eight random cases were searched again, harder and from another seed: seven gave the same within 2 meV, and one a top 16% higher. In cells 1.8 times as large, three cases on graphene and h-BN had tops and wells within 7%. The other functionals are at the main one's lattice constant, so part of their spread is strain. In graphene and h-BN, RPBE gains about 0.8 eV for each Å by which the sheet's bonds lengthen in all, which can be most of a low barrier, and rev-vdW-DF2 a third of that. On the chalcogenides that turns the relaxations' noise into up to 0.01 eV, or all of helium's well. ", "definitions": "Energies count from the free, relaxed gas and the empty sheet, unless they say otherwise. The path runs from above the sheet to below it. A height is that of the gas's centre of mass over the sheet's middle plane, as that lies about the opening. A well is a minimum in which the gas is whole, and none of its atoms lies within 1.2 times their covalent radii's sum of one of the sheet's. A minimum that fails that test counts as bonded, but for a noble gas's. The energy that is simply called the well's is that of the lowest before the path's first hump, or where the faces are alike, of any deeper one after its last, whose mirror image would come first. One within the opening is any between the first and last humps, and can lie outside the sheet. The contacts are the shortest, and the tightest for the atoms' covalent radii, and needn't be whole shells. An element's widening is the mean move, away from the gas and within the sheet's plane, of its atom that is nearest to the gas and any up to 0.3 Å further. A tilt is the angle of the molecule's axis from the upward normal.", "doubts": ["Some of these results are doubtful; see the notes after them."], "empty_sheet": {"cell": "B33N33H6", "lattice_constant_A": 2.498, "faces_are_alike": true, "widest_straight_channel_radius_to_the_nuclei_A": 1.72, "buckling_A": 0.01, "cell_moment_muB": 0, "gap_between_the_cells_levels_at_Γ_eV": {"r²SCAN+rVV10": 4.93, "HSE06+D3(BJ)": 5.62}, "about": "It was relaxed from the lowest form that an earlier search, in our DFT code, had found from starts near the plain cut. One whose atoms have hopped to other sites could be lower.", "largest_move_as_the_opening_relaxed_A": 0.17}, "free_gas": {"bonds_A": ["Cl–Cl 1.980"], "moment_muB": 0}, "outcome": "There is no barrier to give, as the learned potential found no way on which the gas came through whole and left the sheet's atoms in their places. DFT didn't test that. The search met a minimum in which the gas has broken, 2.66 eV under the free gas in r²SCAN+rVV10, which includes any change in the sheet's own form. In it, HCl has no bond to the sheet. The barrier to that wasn't calculated.", "energies": {"well_over_the_free_gas_eV": {"r²SCAN+rVV10": -0.31, "HSE06+D3(BJ)": -0.22, "rev-vdW-DF2": -0.31, "RPBE+D3(0)": -0.27}, "bonded_minimum_over_the_free_gas_eV": {"r²SCAN+rVV10": -2.66, "HSE06+D3(BJ)": -2.54, "rev-vdW-DF2": -2.46, "RPBE+D3(0)": -2.53}}, "agreement": {"well_over_the_free_gas": "The 4 functionals span 0.090 eV (29% of r²SCAN+rVV10's value), and agree on the sign."}, "well": {"height_A": 3.47, "from_the_axis_A": 2.05, "tilt_degrees": 16, "own_bonds_A": ["Cl–Cl 2.026"], "closest_contacts_A": ["Cl to N 2.66", "Cl to B 3.14", "Cl to B 3.15"], "bader_charge_e": -0.1, "largest_move_of_a_sheet_atom_A": 0.2, "cell_moment_muB": 0, "gap_between_the_cells_levels_at_Γ_eV": {"r²SCAN+rVV10": 2.56, "HSE06+D3(BJ)": 3.58}}, "bonded_minimum": {"own_bonds_A": ["Cl–Cl broken"], "closest_contacts_A": ["Cl to B 1.80", "Cl to H 1.30"], "bader_charge_e": -1.11, "largest_move_of_a_sheet_atom_A": 2.06, "sheet_bonds_opened": ["B–H from 1.20 to 3.15 Å"], "cell_moment_muB": 0, "gap_between_the_cells_levels_at_Γ_eV": {"r²SCAN+rVV10": 4.92, "HSE06+D3(BJ)": 5.64}}, "structures": {"about": "Cartesian positions in Å, from r²SCAN+rVV10, of the guest and then of 24 of the sheet's atoms about its way.", "cell": [[14.99, 0.0, 0.0], [-7.495, 12.982, 0.0], [0.0, 0.0, 14.0]], "empty": ["B -1.25 3.61 0.00", "N 0.00 2.95 0.00", "B 2.50 -2.89 0.00", "N 2.55 -1.47 0.00", "B 2.53 1.46 0.01", "N -3.75 -3.61 0.00", "N -5.00 -1.44 0.00", "B -5.00 1.45 0.00", "N -3.75 0.73 0.00", "B -1.25 -5.06 0.00", "B -2.50 -2.89 0.00", "N -1.24 -3.61 0.00", "B -3.75 -0.72 0.00", "N -2.55 -1.47 -0.01", "B -2.53 1.46 0.00", "N -2.51 2.88 0.00", "B 0.00 -2.92 0.00", "N 1.24 -3.61 0.00", "H 0.00 -1.72 0.00", "H -1.68 -0.97 -0.01", "H -1.49 0.86 0.00", "H 0.00 1.94 0.00", "H 1.49 0.86 0.01", "H 1.68 -0.97 0.01"], "well": ["Cl -2.03 -1.16 2.49", "Cl -1.54 -0.86 4.44", "B -1.25 3.61 0.02", "N 0.00 2.94 0.07", "B 2.50 -2.89 0.01", "N 2.55 -1.47 0.05", "B 2.53 1.46 0.12", "N -3.75 -3.61 -0.04", "N -5.00 -1.44 -0.04", "B -5.00 1.45 -0.05", "N -3.75 0.73 -0.10", "B -1.25 -5.06 -0.05", "B -2.50 -2.90 -0.09", "N -1.25 -3.61 -0.10", "B -3.76 -0.72 -0.09", "N -2.55 -1.47 -0.10", "B -2.52 1.46 -0.10", "N -2.50 2.88 -0.04", "B 0.00 -2.92 -0.10", "N 1.24 -3.61 -0.04", "H 0.00 -1.72 -0.16", "H -1.68 -0.97 -0.21", "H -1.49 0.86 -0.16", "H 0.00 1.94 0.09", "H 1.49 0.86 0.15", "H 1.68 -0.97 0.07"], "bonded_minimum": ["Cl 0.12 -1.56 1.82", "Cl -0.48 -1.16 -2.18", "B -1.23 3.61 -0.11", "N 0.02 2.94 -0.21", "B 2.53 -2.89 0.15", "N 2.56 -1.49 -0.05", "B 2.55 1.45 -0.24", "N -3.73 -3.62 0.19", "N -4.98 -1.45 0.06", "B -4.98 1.44 0.01", "N -3.73 0.72 0.09", "B -1.23 -5.06 0.26", "B -2.49 -2.91 0.38", "N -1.23 -3.63 0.51", "B -3.74 -0.73 0.16", "N -2.53 -1.48 0.32", "B -2.50 1.46 0.07", "N -2.48 2.88 -0.03", "B 0.05 -3.03 0.78", "N 1.28 -3.62 0.37", "H -1.48 -1.29 -1.36", "H -1.71 -0.96 0.61", "H -1.47 0.86 0.15", "H 0.02 1.94 -0.25", "H 1.51 0.86 -0.30", "H 1.70 -0.98 -0.05"]}, "notes_on_the_results": {"doubts": ["At the bonded minimum the guest has pulled one of the sheet's atoms from its place."]}, "run_times": ["r²SCAN+rVV10 relaxations of the perfect sheet's unit in VASP, at eight lattice constants (2 atoms): 412 s on 8 vCPUs (AMD EPYC).", "r²SCAN+rVV10 relaxation in VASP, with any trials of other spin states, 6 runs (72 to 74 atoms): 176 to 5,798 s each on 16 vCPUs (AMD EPYC, Intel Xeon).", "r²SCAN+rVV10 relaxation in VASP, with any trials of other spin states (2 atoms): 203 s on 8 vCPUs (Intel Xeon).", "a search for resting places and paths, by the learned potential PET-MAD-S 1.6, 2 runs (74 atoms): 339 to 360 s each on 8 vCPUs (AMD EPYC, Intel Xeon).", "single points in VASP, with any trials of other spin states, by r²SCAN+rVV10, rev-vdW-DF2, RPBE+D3(0), 3 runs (72 to 74 atoms): 350 to 590 s each on 16 vCPUs (AMD EPYC).", "single points in VASP, with any trials of other spin states, by r²SCAN+rVV10, HSE06+D3(BJ), 3 runs (72 to 74 atoms): 269 to 364 s each on 32 vCPUs (AMD EPYC).", "the guest's vibrations by finite differences, in r²SCAN+rVV10, in VASP (2 atoms): 453 s on 8 vCPUs (AMD EPYC).", "single points in VASP, with any trials of other spin states, by r²SCAN+rVV10, rev-vdW-DF2, RPBE+D3(0) (2 atoms): 132 s on 8 vCPUs (AMD EPYC).", "single points in VASP, with any trials of other spin states, by r²SCAN+rVV10, HSE06+D3(BJ) (2 atoms): 121 s on 8 vCPUs (AMD EPYC).", "single points in VASP, with any trials of other spin states, by r²SCAN+rVV10 (2 atoms): 56 s on 8 vCPUs (AMD EPYC)."]}